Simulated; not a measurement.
{"material": "amorphous Sb₃₁As₂₆Se₃₂Te₁₁", "nominal_atomic_percent": {"As": 26.0, "Sb": 31.0, "Se": 32.0, "Te": 11.0}, "how_its_cells_were_made": "A learned potential (a NEP) cooled 6 melts of about 100 atoms (starting temperature 1200 K) at 0.7 K/ps, under 0.3 GPa, and another, PET-MAD, annealed them. VASP, in r²SCAN+rVV10 without spin, then relaxed each glass's atoms and volume at 0 K. The melts were cooled under a load, which was chosen to bring six trial glasses near their measured densities. So fast a quench leaves more disorder than a real glass has, and the composition may really crystallise or unmix.", "cell": "Number 1 of 6. One cell's values scatter about the glass's.", "atoms_in_the_cell": {"As": 26, "Sb": 30, "Se": 32, "Te": 11}, "structure": {"method": "A learned potential's quench, last relaxed in r²SCAN+rVV10 by our DFT code.", "cubic_cell_side_angstrom": 14.357, "positions_angstrom": {"As": [[8.1, 9.0, 11.68], [3.2, 9.22, 6.38], [3.86, 7.38, 7.97], [8.44, 10.24, 13.76], [0.14, 4.05, 1.57], [11.2, 6.84, 11.37], [5.68, 11.32, 6.17], [8.03, 12.08, 5.76], [6.06, 9.34, 4.73], [12.25, 9.9, 4.52], [10.07, 7.66, 9.31], [8.22, 10.3, 3.98], [1.21, 0.22, 4.43], [0.01, 2.1, 0.05], [7.82, 5.35, 11.73], [9.2, 7.08, 12.78], [0.97, 2.69, 4.94], [3.05, 8.93, 11.25], [6.93, 14.08, 4.78], [9.94, 9.93, 10.37], [4.87, 12.78, 4.28], [12.66, 13.35, 3.75], [3.2, 13.87, 5.8], [11.96, 9.21, 11.64], [3.22, 7.45, 4.61], [13.87, 11.67, 5.26]], "Sb": [[2.35, 12.46, 8.57], [10.68, 2.85, 9.41], [4.07, 8.91, 2.42], [4.85, 3.89, 9.48], [12.1, 2.64, 13.1], [13.49, 6.22, 0.39], [11.82, 3.4, 2.78], [8.27, 13.77, 2.48], [3.72, 5.19, 6.49], [6.12, 6.5, 9.85], [1.58, 7.6, 9.3], [10.73, 9.94, 6.76], [5.44, 12.31, 11.63], [12.38, 5.06, 6.56], [1.76, 2.45, 7.51], [7.16, 7.77, 6.63], [5.97, 4.76, 13.77], [11.09, 12.97, 14.31], [4.28, 12.24, 0.8], [9.69, 13.79, 9.04], [14.17, 10.51, 1.64], [4.8, 1.84, 2.68], [0.59, 12.86, 12.59], [2.38, 5.12, 2.67], [2.36, 4.57, 12.57], [7.57, 4.45, 2.95], [0.64, 7.07, 4.07], [5.92, 14.01, 8.05], [8.11, 2.4, 6.62], [9.22, 6.86, 2.81]], "Se": [[7.93, 3.48, 0.54], [9.37, 4.37, 7.82], [1.07, 9.58, 7.42], [12.34, 12.87, 12.05], [12.91, 2.6, 5.32], [5.44, 10.49, 13.58], [3.94, 14.28, 9.77], [12.1, 8.07, 8.03], [4.66, 7.19, 11.91], [10.92, 11.65, 3.46], [0.89, 11.39, 10.5], [7.24, 11.42, 2.13], [0.1, 6.04, 12.35], [13.72, 13.1, 1.59], [3.6, 13.61, 13.02], [9.29, 3.48, 11.56], [9.34, 2.73, 3.92], [2.43, 4.83, 9.97], [7.31, 1.54, 9.13], [10.63, 1.22, 0.34], [3.99, 3.35, 0.78], [1.2, 10.58, 13.85], [11.27, 4.75, 0.07], [9.35, 7.13, 5.41], [9.92, 0.51, 6.65], [6.28, 5.43, 5.9], [7.6, 12.16, 9.02], [11.78, 5.89, 3.48], [4.02, 1.72, 6.27], [0.49, 5.88, 6.41], [5.04, 3.0, 11.99], [1.26, 2.22, 12.36]], "Te": [[2.36, 0.52, 2.11], [0.3, 0.08, 7.96], [1.62, 11.04, 3.8], [6.21, 0.21, 0.71], [13.13, 4.2, 9.17], [11.91, 12.13, 8.05], [2.35, 7.32, 0.78], [4.64, 10.29, 9.69], [11.16, 9.62, 14.1], [6.37, 7.43, 1.67], [8.67, 12.67, 12.78]]}}, "density": {"method": "The volume that VASP's r²SCAN+rVV10 gave after the learned potential's quench.", "known_error": "It was about 4% under the measured density in 32 chalcogenide glasses and films.", "g_per_cm3": 5.35}, "thermal_conductivity": {"method": "Calculated by the harmonic theory of Allen and Feldman, in r²SCAN+rVV10 without spin, by our plane-wave PAW DFT code. That relaxed the cell's atoms again at its volume, to 0.003 eV/Å, and found its force constants by perturbation theory, at 300 eV and Γ. They were interpolated to 4×4×4 wavevectors. The long-ranged forces of the Born charges are left out in this cell, where the filled and empty levels at that k-point, which may be a defect's, lie within 0.5 eV, and the levels there are smeared by 0.05 eV. A mode's diffusivity sums its couplings to the others by the heat flux, and we gave that sum's delta function a Gaussian's standard deviation of 0.35 meV, which is four spacings of the lower half of the modes. The modes have Bose–Einstein statistics, and the structure is frozen at every temperature. Anharmonicity, the long free paths of sound waves, any electrons' heat and a film's interfaces are left out.", "known_error": "It usually reads low, and it failed its check on changes. For about 35 chalcogenide glasses and films at room temperature, it gave a median of about 0.75 of the measured value, and 0.6 to 1.15 for eight in ten. Most bulk selenides read about 0.7, as did Ge₂Sb₂Te₅, the best-measured film, while one laboratory's films and two Te-rich glasses mostly read high. It followed the changes among bulk Ge–Ga–Se glasses, but among like tellurides it did worse than assuming none. Other temperatures are unchecked, and many such glasses soften or crystallise below 600 K.", "cautions": ["Some of these results are doubtful; see the notes after them."], "at_300_k_w_per_m_k": 0.154, "along_x_y_and_z_at_300_k_w_per_m_k": [0.167, 0.128, 0.167], "by_temperature_w_per_m_k": {"100 K": 0.142, "150 K": 0.149, "200 K": 0.151, "250 K": 0.153, "300 K": 0.154, "400 K": 0.154, "500 K": 0.155, "600 K": 0.155}, "notes_on_the_results": {"cautions": ["In this cell, some interpolated modes away from Γ are imaginary, and are left out."]}}, "run_times": ["r²SCAN+rVV10 relaxation, perturbation theory and Allen–Feldman sums in our DFT code (99 atoms): 917 s on 16 vCPUs (AMD EPYC)."]}